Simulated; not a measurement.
{"formula": "Sb2OSe2", "space_group": "C2/m", "property": "infrared spectrum", "method": {"name": "r²SCAN+rVV10, from the harmonic vibrations at Γ and the Born charges, with the response to a field in r²SCAN", "program": "dft", "known_error": "In our tests of r²SCAN on 200 measured infrared and Raman lines of 41 crystals, half of the frequencies were within 1.6% and nine in ten within 7%, soft ones worst, but no intensity was compared with a measurement."}, "notes": ["By symmetry, the optical modes are 10Ag + 5Bg, seen in Raman spectra alone; and 4Au + 8Bu, seen in infrared spectra alone.", "Only a few kinds of bond are examined in naming a mode's motion, so it may also stretch others.", "The lines are at their harmonic, transverse frequencies. Stability away from Γ wasn't calculated. Intensities are areas, averaged over directions and for a mole of the formula as it's written. A relative one has the largest as 100, and is null where symmetry forbids the line. Brackets give the direction of the field that is absorbed. Only the main shares of the kinetic energy are given.", "The values leave out spin–orbit coupling.", "The remaining notes are on the crystal's structure and ground state.", "Without spin–orbit coupling, a narrow gap in r²SCAN+rVV10 of a compound of Sb, Te, Hg or Tl can be too wide as well as too narrow."], "caution": "Some of these results are doubtful; see the notes after them.", "structure": {"cell": {"a": 11.375, "b": 4.106, "c": 10.528, "beta": 103.53}, "sites": [["Sb", "4i", 0.1144, 0, 0.3786], ["Sb", "4i", 0.2009, 0, 0.8713], ["O", "4i", 0.2587, 0, 0.0677], ["Se", "4i", 0.3462, 0, 0.413], ["Se", "4i", 0.413, 0, 0.8119]], "relaxed_in": "r²SCAN+rVV10", "starting_structure": "a calculated one, made by putting other elements into a structure from the Materials Project or the Crystallography Open Database and relaxing it with the learned potential PET-OMat"}, "values": {"infrared_active_lines": 12, "strongest_line_cm-1": 561, "its_intensity_km_per_mol": 1382, "total_intensity_km_per_mol": 4357, "highest_polar_longitudinal_frequency_cm-1": 620, "lines": [{"frequency_cm-1": 37, "symmetry": "Bg", "relative_intensity": null, "raman_active": true, "kinetic_energy": "Sb 96%"}, {"frequency_cm-1": 39, "symmetry": "Au (∥ b)", "relative_intensity": 18, "raman_active": false, "kinetic_energy": "Sb 95%"}, {"frequency_cm-1": 47, "symmetry": "Bu (⊥ b)", "relative_intensity": 0, "raman_active": false, "kinetic_energy": "Sb 70%, Se 22%"}, {"frequency_cm-1": 50, "symmetry": "Ag", "relative_intensity": null, "raman_active": true, "kinetic_energy": "Sb 56%, Se 41%"}, {"frequency_cm-1": 71, "symmetry": "Au (∥ b)", "relative_intensity": 51, "raman_active": false, "kinetic_energy": "Se 60%, Sb 40%"}, {"frequency_cm-1": 71, "symmetry": "Bu (⊥ b)", "relative_intensity": 2, "raman_active": false, "kinetic_energy": "Sb 58%, Se 39%"}, {"frequency_cm-1": 78, "symmetry": "Ag", "relative_intensity": null, "raman_active": true, "kinetic_energy": "Sb 60%, Se 39%"}, {"frequency_cm-1": 94, "symmetry": "Bg", "relative_intensity": null, "raman_active": true, "kinetic_energy": "Sb 83%, Se 17%"}, {"frequency_cm-1": 96, "symmetry": "Ag", "relative_intensity": null, "raman_active": true, "kinetic_energy": "Sb 51%, Se 49%"}, {"frequency_cm-1": 105, "symmetry": "Bg", "relative_intensity": null, "raman_active": true, "kinetic_energy": "Se 84%, Sb 16%"}, {"frequency_cm-1": 124, "symmetry": "Au (∥ b)", "relative_intensity": 5, "raman_active": false, "kinetic_energy": "Se 98%"}, {"frequency_cm-1": 128, "symmetry": "Ag", "relative_intensity": null, "raman_active": true, "kinetic_energy": "Se 86%"}, {"frequency_cm-1": 130, "symmetry": "Bg", "relative_intensity": null, "raman_active": true, "kinetic_energy": "Se 95%"}, {"frequency_cm-1": 131, "symmetry": "Bu (⊥ b)", "relative_intensity": 0, "raman_active": false, "kinetic_energy": "Se 94%"}, {"frequency_cm-1": 154, "symmetry": "Bu (⊥ b)", "relative_intensity": 17, "raman_active": false, "kinetic_energy": "Sb 61%, Se 35%"}, {"frequency_cm-1": 168, "symmetry": "Ag", "relative_intensity": null, "raman_active": true, "kinetic_energy": "Se 49%, Sb 46%"}, {"frequency_cm-1": 189, "symmetry": "Bu (⊥ b)", "relative_intensity": 7, "raman_active": false, "kinetic_energy": "Se 68%, Sb 22%"}, {"frequency_cm-1": 201, "symmetry": "Ag", "relative_intensity": null, "raman_active": true, "kinetic_energy": "O 57%, Sb 35%"}, {"frequency_cm-1": 207, "symmetry": "Ag", "relative_intensity": null, "raman_active": true, "kinetic_energy": "Se 57%, Sb 23%, O 20%"}, {"frequency_cm-1": 214, "symmetry": "Ag", "relative_intensity": null, "raman_active": true, "kinetic_energy": "Se 67%, Sb 33%"}, {"frequency_cm-1": 221, "symmetry": "Bu (⊥ b)", "relative_intensity": 7, "raman_active": false, "kinetic_energy": "Se 59%, Sb 39%"}, {"frequency_cm-1": 225, "symmetry": "Ag", "relative_intensity": null, "raman_active": true, "kinetic_energy": "Sb 80%, O 17%"}, {"frequency_cm-1": 245, "symmetry": "Au (∥ b)", "relative_intensity": 97, "raman_active": false, "kinetic_energy": "O 92%", "motion": "stretches Sb–O"}, {"frequency_cm-1": 271, "symmetry": "Bu (⊥ b)", "relative_intensity": 9, "raman_active": false, "kinetic_energy": "O 74%, Sb 20%"}, {"frequency_cm-1": 561, "symmetry": "Bu (⊥ b)", "relative_intensity": 100, "raman_active": false, "kinetic_energy": "O 88%", "motion": "stretches Sb–O"}, {"frequency_cm-1": 579, "symmetry": "Ag", "relative_intensity": null, "raman_active": true, "kinetic_energy": "O 98%", "motion": "stretches Sb–O"}, {"frequency_cm-1": 594, "symmetry": "Bg", "relative_intensity": null, "raman_active": true, "kinetic_energy": "O 100%", "motion": "stretches Sb–O"}]}, "ground_state": {"method": "r²SCAN+rVV10", "program": "dft", "energy_above_hull_meV_per_atom": 6, "magnetic_order": "none"}, "notes_on_the_results": {"notes": ["The second strongest line, at 245 cm⁻¹, is 97% as strong as the strongest, so a small error could make them change places.", "The Born charges, as means over directions and each element's atoms, are 4.22 for Sb, −3.42 for O and −2.51 for Se. A line's dipole needn't follow from the mean Born charges, since their principal values run from 2.22 to 6.75 for Sb, from −4.97 to −0.71 for O and from −3.68 to −1.38 for Se."]}, "run_times": {"this_property": ["r²SCAN+rVV10 finite-difference Γ-point phonons with their ground state, 2 runs (10 atoms): 1.7 min (96 k-points) and 6.9 min (384 k-points) on 16 vCPUs (Intel Xeon).", "r²SCAN DFPT permittivity and Born charges with their ground state (10 atoms, 96 k-points, further k-points of its own for the field's response): 49 s on 16 vCPUs (AMD EPYC).", "Together these used 2.5 vCPU-hours."]}}